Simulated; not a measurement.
{"formula": "CaV(AsO4)2", "space_group": "C2/m", "property": "band gap", "method": {"name": "HSE06, without phonons or spin–orbit coupling", "program": "dft", "known_error": "In our tests on seven magnetic oxides of Ti or V, HSE06's gap was 0.9 to 2.2 eV wider than the measured one."}, "notes": ["Whether the gap is direct is judged in the zone of the magnetic cell, which is twice as large as the crystal's primitive cell and folds its bands.", "Excitations within a partly filled d shell can absorb light far below this gap.", "The remaining notes are on the crystal's structure and ground state.", "r²SCAN+U can choose the wrong magnetic order, or give one to a crystal that really has none.", "A U can give moments to a compound with one d electron that really has none, as it does the metal SrVO₃, and VO₂, whose ions really pair."], "structure": {"cell": {"a": 7.975, "b": 5.482, "c": 7.028, "beta": 92.34}, "sites": [["Ca", "2a", 0, 0, 0], ["V", "2c", 0, 0, 0.5], ["As", "4i", 0.3671, 0, 0.7253], ["O", "4i", 0.2302, 0, 0.5328], ["O", "4i", 0.2872, 0, 0.9373], ["O", "8j", 0.0147, 0.2426, 0.2936]], "relaxed_in": "r²SCAN+U (U = 1 eV on V)", "starting_structure": "a calculated one from the Alexandria database"}, "values": {"band_gap_eV": 3.16, "gap_type": "indirect", "least_direct_gap_eV": 3.31, "sizes_of_the_largest_moments_within_atomic_spheres_μB": {"V": 0.79}}, "ground_state": {"method": "r²SCAN+U", "program": "dft", "energy_above_hull_meV_per_atom": 42, "band_gap_eV": 1.55, "magnetic_order": "antiferromagnetic"}, "run_times": {"this_property": ["HSE06 single point (24 atoms, 32 k-points, spin-polarised): 61 s on 16 vCPUs (AMD EPYC)."]}}